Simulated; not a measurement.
{"material": "amorphous Si₀.₈Zr₀.₂O₂ on monolayer WSe₂", "family": "amorphous insulators on monolayer channels", "design": {"channel": "WSe2", "host": "Si", "guest": "Zr", "share": 0.2, "nitrogen": 0}, "what": "one periodic stack of amorphous Si₀.₈Zr₀.₂O₂ and monolayer WSe₂, with two interfaces", "formula": "W12Zr9H8O94Se24Si36", "method": "A stack is periodic, with one perfect trigonal prismatic sheet of 12 formula units between the two faces of a film of the insulator. The film was melted and quenched alone by the learned potential PET-MAD, with every mass set to 25 u, and four hydrogens on each face, which extra anions balance (two H₂O in an oxide). Restraints kept it within 21 Å, the anions apart, and each hydrogen on an anion near its face. That potential, with D3's dispersion, laid the sheet on the film and set the stack's height. Then r²SCAN+rVV10 relaxed its atoms for up to about eight steps at Γ, and r²SCAN at one other k-point lined up the sheet and the film's middle by the potentials at their atoms. The insulator's edges are medians over 6 cells of the glass alone, which PET-MAD quenched and r²SCAN relaxed. They are from PBE0 with 1/ε∞ of exact exchange, in one snapshot of PET-MAD's zero-point and 300 K vibrations. The sheet is cut from the 2H crystal, as r²SCAN+rVV10 relaxes that. Its edges are the free sheet's in HSE06, each moved as spin–orbit coupling moves r²SCAN's. The code is our DFT code, but for the crystal, the spin–orbit shifts and the glass's ε∞, which are VASP's.", "check_against_measurements": {"summary": "This method failed its check, against 20 barriers for holes by photoemission on MoS₂ and WS₂ of one or more layers. A change of insulator was 1.31 eV off (root mean square), where 0.5 was allowed and predicting no change gives 1.28. The values were 1.0 eV off, and the worst, one each of TiO₂ and ZnO, 2.5 eV. Three changes of channel on silica were 0.95 eV off, against 0.57. Six conduction edges by internal photoemission were from 0.4 eV too low to 1.4 eV too high. These figures are from before hydrogen was tethered to the anions in the melt. The channel's gap, which the barrier for electrons subtracts, is unchecked, as are the density, the permittivity and the bonds.", "properties": {}}, "caveats": ["The barriers rest on the dipoles of the film's faces, which the potential and the assumed amount of hydrogen set, and the standard errors leave that out. The potential feels no long-range field, and nothing keeps a film unpolarised. So a stack's barriers are for the film's middle, between faces whose own can differ by 2 eV. An insulator that is grown on a sheet may meet it quite differently, and its screening of the sheet's gap isn't included.", "A stack has a gap if r²SCAN gives it over 0.3 eV at its one k-point. The others are averaged in, and the mean is unsound if they are the majority.", "By our own rule, a cell is partly crystallised if its cations' strongest Bragg peak is over half a perfect crystal's. Glassy ones have 0.15 to 0.4 of it, and some lie between.", "The hybrid's gaps of these glasses can miss those of real films by about 2 eV either way. Silica's is 9.9 eV against a measured 8.9 (Afanas'ev and Stesmans, 2000).", "The quick quench leaves defects in some films, such as molecules of water, or silicon with under four anions."], "against_photoemission": "This very pair wasn't compared. In the check's SiO₂ on multilayer WSe₂, the insulator's conduction edge over the channel's valence edge is 0.41 eV below one group's measured value. This design may miss by another amount.", "this_stack": {"electron_barrier_ev": 1.918, "hole_barrier_ev": 5.301, "r2scan_gap_at_one_k_point_ev": 2.149}, "mean_of_all_stacks": {"electron_barrier_ev": 2.166, "hole_barrier_ev": 5.052, "percent_with_a_gap": 100.0}, "partly_crystallised": false, "strongest_bragg_peak_of_the_cations": 0.221, "closest_pair_across_without_hydrogen": {"atoms": "Se–O", "angstrom": 2.98}, "hydrogens_on_no_anion": 0, "oxygens_with_two_or_more_hydrogens": 0, "silicons_with_under_four_anions": 0, "quench_ps": 13.8, "structure_from_learned_potential": {"lattice_angstrom": [[11.424, 0.0, 0.0], [-5.712, 9.894, 0.0], [0.0, 0.0, 28.212]], "sites_fractional": [["W", 0.1962, 0.6689, 0.0567], ["Se", 0.8622, 0.3351, 0.9984], ["Se", 0.863, 0.3369, 0.1162], ["W", 0.3614, 0.0021, 0.0572], ["Se", 0.0289, 0.6684, 0.9982], ["Se", 0.0299, 0.6693, 0.1148], ["W", 0.1956, 0.1687, 0.0571], ["Se", 0.8619, 0.8351, 0.9991], ["Se", 0.8616, 0.8341, 0.1165], ["W", 0.3617, 0.5015, 0.0568], ["Se", 0.0276, 0.1675, 0.9983], ["Se", 0.029, 0.1688, 0.116], ["W", 0.5279, 0.8353, 0.0574], ["Se", 0.1951, 0.5015, 0.9978], ["Se", 0.1956, 0.5023, 0.1156], ["W", 0.5283, 0.3356, 0.057], ["Se", 0.1948, 0.0017, 0.998], ["Se", 0.1949, 0.0018, 0.1161], ["W", 0.695, 0.6682, 0.0574], ["Se", 0.3618, 0.3352, 0.9978], ["Se", 0.3619, 0.3356, 0.116], ["W", 0.862, 0.0015, 0.0577], ["Se", 0.5293, 0.6694, 0.9984], ["Se", 0.528, 0.6681, 0.116], ["W", 0.6956, 0.1698, 0.0576], ["Se", 0.3625, 0.836, 0.998], ["Se", 0.3609, 0.8351, 0.116], ["W", 0.8623, 0.5019, 0.0569], ["Se", 0.5286, 0.1686, 0.9985], ["Se", 0.528, 0.1692, 0.1162], ["W", 0.0289, 0.8357, 0.057], ["Se", 0.6958, 0.5024, 0.9981], ["Se", 0.6959, 0.5017, 0.1157], ["W", 0.0288, 0.3353, 0.0571], ["Se", 0.6955, 0.0031, 0.9992], ["Se", 0.695, 0.0023, 0.1164], ["Zr", 0.1482, 0.532, 0.3312], ["O", 0.9648, 0.7186, 0.8087], ["O", 0.0999, 0.4587, 0.416], ["Si", 0.9266, 0.6606, 0.6773], ["Si", 0.0343, 0.8719, 0.2802], ["O", 0.9547, 0.8014, 0.6526], ["O", 0.5546, 0.4117, 0.7393], ["O", 0.9449, 0.4526, 0.5567], ["O", 0.5273, 0.7878, 0.3691], ["Si", 0.7389, 0.8284, 0.8516], ["O", 0.7817, 0.9783, 0.3593], ["O", 0.6911, 0.2892, 0.7232], ["O", 0.8874, 0.4226, 0.4672], ["Si", 0.297, 0.3111, 0.3858], ["O", 0.5178, 0.3508, 0.4817], ["Zr", 0.6609, 0.0237, 0.4992], ["Si", 0.1094, 0.812, 0.456], ["O", 0.2901, 0.4283, 0.8038], ["O", 0.9138, 0.5737, 0.2095], ["Si", 0.0669, 0.1589, 0.2725], ["Si", 0.4089, 0.8182, 0.3809], ["O", 0.7775, 0.9571, 0.5185], ["O", 0.2521, 0.0615, 0.7053], ["O", 0.0753, 0.3398, 0.4996], ["Si", 0.9218, 0.4377, 0.6144], ["O", 0.4918, 0.1762, 0.4179], ["O", 0.683, 0.2232, 0.3572], ["O", 0.9855, 0.8242, 0.4755], ["O", 0.2473, 0.5121, 0.2761], ["O", 0.2763, 0.6233, 0.5079], ["O", 0.2038, 0.9191, 0.7813], ["Zr", 0.1684, 0.4791, 0.553], ["Si", 0.0831, 0.319, 0.4437], ["O", 0.2929, 0.4376, 0.593], ["O", 0.2146, 0.8184, 0.4962], ["O", 0.1695, 0.641, 0.2058], ["Si", 0.8563, 0.9862, 0.7683], ["O", 0.771, 0.3261, 0.6319], ["Zr", 0.6895, 0.6008, 0.2948], ["O", 0.9156, 0.4563, 0.3715], ["Si", 0.9352, 0.0835, 0.3733], ["O", 0.8538, 0.1245, 0.7802], ["O", 0.4465, 0.1548, 0.768], ["O", 0.2172, 0.3104, 0.433], ["O", 0.2215, 0.6483, 0.596], ["O", 0.7662, 0.5581, 0.6853], ["Si", 0.5399, 0.3336, 0.4265], ["O", 0.1895, 0.9324, 0.4175], ["O", 0.6947, 0.2575, 0.8938], ["Si", 0.7248, 0.2243, 0.678], ["O", 0.4559, 0.3851, 0.3954], ["O", 0.7399, 0.2139, 0.5241], ["O", 0.4993, 0.4359, 0.6505], ["O", 0.7179, 0.8289, 0.4343], ["Si", 0.2824, 0.0754, 0.7617], ["O", 0.7611, 0.8506, 0.6362], ["Si", 0.095, 0.7575, 0.7755], ["O", 0.6442, 0.0642, 0.4325], ["O", 0.5843, 0.0835, 0.669], ["O", 0.0523, 0.6648, 0.429], ["O", 0.4966, 0.651, 0.6212], ["Si", 0.7706, 0.3638, 0.8509], ["O", 0.8526, 0.2052, 0.6885], ["O", 0.8439, 0.7684, 0.5628], ["Si", 0.751, 0.3872, 0.3597], ["O", 0.2522, 0.1602, 0.3679], ["O", 0.458, 0.9733, 0.3655], ["O", 0.3402, 0.8527, 0.6818], ["O", 0.9705, 0.765, 0.9007], ["O", 0.7521, 0.8805, 0.9056], ["Zr", 0.0526, 0.329, 0.6887], ["O", 0.0139, 0.1697, 0.3257], ["O", 0.2276, 0.166, 0.7887], ["O", 0.0644, 0.2382, 0.8351], ["O", 0.1457, 0.2343, 0.678], ["O", 0.0457, 0.0118, 0.2599], ["Si", 0.3351, 0.7808, 0.4918], ["O", 0.6892, 0.707, 0.35], ["Si", 0.568, 0.8366, 0.7738], ["O", 0.7094, 0.8793, 0.7464], ["O", 0.8352, 0.5179, 0.8697], ["O", 0.9663, 0.9994, 0.7311], ["O", 0.5418, 0.8373, 0.6715], ["O", 0.6959, 0.6106, 0.2219], ["Si", 0.2214, 0.2754, 0.8244], ["Zr", 0.3243, 0.6855, 0.6502], ["Si", 0.6138, 0.4749, 0.5165], ["O", 0.2902, 0.2635, 0.8733], ["Zr", 0.0871, 0.0413, 0.6765], ["Zr", 0.8094, 0.8078, 0.4926], ["O", 0.6647, 0.3447, 0.8097], ["O", 0.0502, 0.5822, 0.2883], ["Si", 0.0564, 0.6537, 0.2374], ["Si", 0.9609, 0.2662, 0.8042], ["O", 0.8883, 0.3329, 0.8336], ["O", 0.2707, 0.4039, 0.3475], ["Si", 0.6075, 0.5101, 0.6938], ["O", 0.5253, 0.4757, 0.5608], ["O", 0.1672, 0.6701, 0.7888], ["O", 0.611, 0.6532, 0.7001], ["O", 0.4389, 0.6943, 0.7608], ["O", 0.0344, 0.3919, 0.6233], ["Si", 0.4491, 0.49, 0.6052], ["O", 0.0137, 0.0097, 0.6099], ["O", 0.4717, 0.8877, 0.5195], ["Si", 0.4974, 0.9428, 0.6966], ["O", 0.2276, 0.2716, 0.2676], ["Si", 0.1442, 0.0005, 0.3766], ["O", 0.8828, 0.7541, 0.2871], ["Si", 0.5714, 0.1074, 0.3927], ["O", 0.6057, 0.8289, 0.8293], ["Si", 0.5859, 0.2964, 0.7599], ["Si", 0.3189, 0.4234, 0.2898], ["O", 0.0054, 0.9981, 0.3915], ["Si", 0.8164, 0.3739, 0.5186], ["O", 0.026, 0.7108, 0.7227], ["O", 0.9784, 0.1972, 0.2372], ["Si", 0.9844, 0.5056, 0.4242], ["Si", 0.6191, 0.7545, 0.6589], ["O", 0.2751, 0.7092, 0.3522], ["O", 0.1055, 0.8141, 0.244], ["O", 0.6947, 0.4221, 0.408], ["O", 0.7249, 0.4529, 0.3146], ["Zr", 0.2482, 0.5575, 0.7704], ["O", 0.5301, 0.9491, 0.7531], ["O", 0.9573, 0.1924, 0.4158], ["O", 0.2206, 0.5343, 0.6978], ["O", 0.7419, 0.6872, 0.8525], ["O", 0.6744, 0.6134, 0.489], ["O", 0.9718, 0.5781, 0.6421], ["O", 0.4765, 0.4895, 0.2839], ["O", 0.0493, 0.3723, 0.7615], ["Si", 0.8911, 0.8556, 0.6087], ["O", 0.8698, 0.9284, 0.8194], ["Si", 0.8775, 0.6721, 0.8569], ["O", 0.728, 0.4406, 0.5347], ["O", 0.3714, 0.7913, 0.4362], ["O", 0.1235, 0.9168, 0.3287], ["Si", 0.6807, 0.8222, 0.3793], ["H", 0.9988, 0.2021, 0.2038], ["H", 0.8403, 0.5938, 0.214], ["H", 0.6099, 0.5481, 0.2082], ["H", 0.2135, 0.6005, 0.2233], ["H", 0.6123, 0.2506, 0.9054], ["H", 0.2909, 0.3166, 0.8999], ["H", 0.7259, 0.9472, 0.9115], ["H", 0.0225, 0.8607, 0.895]]}, "structure_after_r2scan": {"lattice_angstrom": [[11.424, 0.0, 0.0], [-5.712, 9.894, 0.0], [0.0, 0.0, 28.212]], "sites_fractional": [["W", 0.2303, 0.6974, 0.0576], ["Se", 0.8967, 0.3646, 0.9981], ["Se", 0.897, 0.3654, 0.1171], ["W", 0.3955, 0.0299, 0.0578], ["Se", 0.0642, 0.6976, 0.9985], ["Se", 0.0631, 0.6981, 0.1159], ["W", 0.23, 0.1971, 0.0577], ["Se", 0.8969, 0.8642, 0.9993], ["Se", 0.8961, 0.8632, 0.1172], ["W", 0.3962, 0.5305, 0.0573], ["Se", 0.0629, 0.1971, 0.9986], ["Se", 0.063, 0.1977, 0.1166], ["W", 0.5626, 0.864, 0.0578], ["Se", 0.2295, 0.5307, 0.9982], ["Se", 0.2303, 0.5305, 0.1166], ["W", 0.5629, 0.3649, 0.0573], ["Se", 0.2298, 0.0308, 0.9983], ["Se", 0.2296, 0.0306, 0.1172], ["W", 0.7293, 0.6969, 0.0576], ["Se", 0.3956, 0.3637, 0.9981], ["Se", 0.3967, 0.3645, 0.1168], ["W", 0.896, 0.0304, 0.0579], ["Se", 0.5629, 0.6976, 0.9984], ["Se", 0.5626, 0.6969, 0.1168], ["W", 0.7308, 0.1986, 0.0577], ["Se", 0.3964, 0.8641, 0.9984], ["Se", 0.3958, 0.8635, 0.1172], ["W", 0.8963, 0.5307, 0.0573], ["Se", 0.5624, 0.197, 0.999], ["Se", 0.5631, 0.1981, 0.1166], ["W", 0.0637, 0.8647, 0.0576], ["Se", 0.7299, 0.5311, 0.9979], ["Se", 0.7295, 0.5303, 0.1164], ["W", 0.0628, 0.3645, 0.0575], ["Se", 0.7296, 0.0313, 0.9989], ["Se", 0.7295, 0.0312, 0.117], ["Zr", 0.1355, 0.5298, 0.3303], ["O", 0.9556, 0.6976, 0.8092], ["O", 0.0916, 0.4553, 0.416], ["Si", 0.9145, 0.6476, 0.6764], ["Si", 0.0254, 0.8731, 0.2817], ["O", 0.9418, 0.7886, 0.6522], ["O", 0.5414, 0.395, 0.737], ["O", 0.9295, 0.4362, 0.5554], ["O", 0.5202, 0.7908, 0.3683], ["Si", 0.7415, 0.8257, 0.8497], ["O", 0.7761, 0.9741, 0.3625], ["O", 0.6809, 0.2755, 0.7225], ["O", 0.8774, 0.4113, 0.4663], ["Si", 0.2887, 0.3098, 0.3858], ["O", 0.5004, 0.3522, 0.4803], ["Zr", 0.6644, 0.9997, 0.4918], ["Si", 0.1088, 0.8107, 0.4577], ["O", 0.2805, 0.414, 0.8018], ["O", 0.8981, 0.5699, 0.2101], ["Si", 0.0638, 0.1601, 0.2734], ["Si", 0.3982, 0.8177, 0.3787], ["O", 0.786, 0.9505, 0.5244], ["O", 0.24, 0.0471, 0.7034], ["O", 0.0655, 0.3332, 0.4994], ["Si", 0.9104, 0.4251, 0.613], ["O", 0.4819, 0.1742, 0.4182], ["O", 0.6708, 0.2252, 0.3558], ["O", 0.9901, 0.8299, 0.4789], ["O", 0.2363, 0.51, 0.2765], ["O", 0.2685, 0.616, 0.5067], ["O", 0.1897, 0.9044, 0.779], ["Zr", 0.1604, 0.4712, 0.5516], ["Si", 0.0767, 0.3167, 0.4434], ["O", 0.2872, 0.4254, 0.588], ["O", 0.2165, 0.8176, 0.4971], ["O", 0.1557, 0.638, 0.2067], ["Si", 0.8474, 0.9787, 0.7649], ["O", 0.7605, 0.3132, 0.631], ["Zr", 0.682, 0.6101, 0.301], ["O", 0.9065, 0.4557, 0.3723], ["Si", 0.9308, 0.0788, 0.3745], ["O", 0.841, 0.1141, 0.7784], ["O", 0.4336, 0.1393, 0.7656], ["O", 0.2125, 0.3107, 0.4338], ["O", 0.2124, 0.6383, 0.5955], ["O", 0.7539, 0.5452, 0.684], ["Si", 0.5288, 0.3314, 0.426], ["O", 0.1852, 0.9277, 0.4179], ["O", 0.692, 0.2369, 0.8906], ["Si", 0.7163, 0.2123, 0.6773], ["O", 0.4488, 0.3837, 0.393], ["O", 0.7352, 0.1922, 0.5192], ["O", 0.4901, 0.4248, 0.6477], ["O", 0.6936, 0.8476, 0.4429], ["Si", 0.269, 0.0607, 0.76], ["O", 0.7465, 0.8341, 0.6349], ["Si", 0.0831, 0.7422, 0.7747], ["O", 0.6355, 0.0613, 0.4288], ["O", 0.5761, 0.0712, 0.6681], ["O", 0.0438, 0.6602, 0.4324], ["O", 0.4819, 0.6392, 0.6216], ["Si", 0.759, 0.3495, 0.8496], ["O", 0.8463, 0.1961, 0.6868], ["O", 0.8328, 0.7497, 0.5628], ["Si", 0.7421, 0.3888, 0.3607], ["O", 0.2432, 0.1576, 0.3696], ["O", 0.4455, 0.973, 0.3641], ["O", 0.3312, 0.8432, 0.6823], ["O", 0.965, 0.756, 0.8987], ["O", 0.7667, 0.8821, 0.9031], ["Zr", 0.047, 0.3187, 0.6867], ["O", 0.0095, 0.164, 0.3273], ["O", 0.2144, 0.1526, 0.786], ["O", 0.053, 0.2265, 0.8327], ["O", 0.1455, 0.2303, 0.673], ["O", 0.0424, 0.0138, 0.2601], ["Si", 0.3326, 0.7743, 0.49], ["O", 0.6846, 0.7038, 0.3632], ["Si", 0.5623, 0.8282, 0.7737], ["O", 0.7001, 0.8693, 0.7435], ["O", 0.8175, 0.5017, 0.8691], ["O", 0.9576, 0.001, 0.7259], ["O", 0.5314, 0.8262, 0.6718], ["O", 0.6924, 0.6195, 0.2287], ["Si", 0.2096, 0.2609, 0.8228], ["Zr", 0.3147, 0.6774, 0.6501], ["Si", 0.6101, 0.4704, 0.5142], ["O", 0.2791, 0.2467, 0.8706], ["Zr", 0.0812, 0.0364, 0.6728], ["Zr", 0.8102, 0.8048, 0.4944], ["O", 0.6507, 0.3289, 0.8087], ["O", 0.0343, 0.5774, 0.2888], ["Si", 0.0407, 0.6487, 0.2374], ["Si", 0.9509, 0.2561, 0.8018], ["O", 0.8802, 0.3274, 0.8292], ["O", 0.2587, 0.4014, 0.3484], ["Si", 0.595, 0.4956, 0.6922], ["O", 0.5331, 0.4876, 0.5595], ["O", 0.1603, 0.6583, 0.7861], ["O", 0.5967, 0.6378, 0.6997], ["O", 0.4327, 0.6854, 0.7614], ["O", 0.0268, 0.3842, 0.6222], ["Si", 0.4426, 0.4827, 0.6027], ["O", 0.9996, 0.9955, 0.6077], ["O", 0.4759, 0.8741, 0.5157], ["Si", 0.4885, 0.9328, 0.697], ["O", 0.225, 0.2729, 0.2695], ["Si", 0.1384, 0.9971, 0.3778], ["O", 0.8727, 0.766, 0.2941], ["Si", 0.5609, 0.1069, 0.3912], ["O", 0.6067, 0.8261, 0.8284], ["Si", 0.5738, 0.2813, 0.759], ["Si", 0.3113, 0.4255, 0.2912], ["O", 0.9984, 0.9919, 0.3943], ["Si", 0.8026, 0.3521, 0.5164], ["O", 0.0121, 0.694, 0.722], ["O", 0.9756, 0.2032, 0.2404], ["Si", 0.976, 0.5014, 0.425], ["Si", 0.6062, 0.7415, 0.6592], ["O", 0.2653, 0.7087, 0.35], ["O", 0.0868, 0.8076, 0.2453], ["O", 0.6859, 0.4194, 0.41], ["O", 0.7182, 0.4611, 0.317], ["Zr", 0.2416, 0.5457, 0.7694], ["O", 0.5227, 0.9399, 0.7533], ["O", 0.9508, 0.1876, 0.4169], ["O", 0.2158, 0.5232, 0.6965], ["O", 0.7366, 0.6809, 0.8509], ["O", 0.683, 0.6091, 0.4859], ["O", 0.9589, 0.5664, 0.6401], ["O", 0.4703, 0.4994, 0.2884], ["O", 0.0423, 0.3604, 0.7589], ["Si", 0.8782, 0.8412, 0.6081], ["O", 0.867, 0.9186, 0.8141], ["Si", 0.8672, 0.6586, 0.8574], ["O", 0.7083, 0.414, 0.5317], ["O", 0.3594, 0.7852, 0.4338], ["O", 0.1196, 0.9176, 0.3293], ["Si", 0.6693, 0.8245, 0.3851], ["H", 0.9942, 0.2144, 0.2069], ["H", 0.8259, 0.5916, 0.2158], ["H", 0.609, 0.5612, 0.2125], ["H", 0.2005, 0.5975, 0.2235], ["H", 0.628, 0.2367, 0.913], ["H", 0.2874, 0.2997, 0.8982], ["H", 0.7489, 0.9526, 0.9128], ["H", 0.9327, 0.7963, 0.9214]]}, "definitions": "The barrier for holes is the channel's valence edge less the insulator's, and that for electrons is the insulator's conduction edge less the channel's. By our own rule, the glass's valence edge passes over one filled level for every 20 anions, which in oxides usually puts it 0.2 to 0.7 eV under the highest, and with nitrogen can put it further. Its conduction edge passes over up to as many empty levels that are spread over fewer than ten atoms.", "run_times": ["r²SCAN and HSE06 on the channel in our DFT code, 2 runs (3 to 12 atoms): 24 to 45 s each on 16 vCPUs (AMD EPYC, Intel Xeon).", "melt, quench and vibrations of the glass with PET-MAD, 6 runs (105 atoms): 2,096 to 2,919 s each on 4 vCPUs (AMD EPYC).", "r²SCAN relaxation of the glass in our DFT code, 6 runs (105 atoms): 147 to 298 s each on 16 vCPUs (AMD EPYC, Intel Xeon).", "levels of the glass in our DFT code, once with HSE06 and twice with dielectric-dependent PBE0, 6 runs (105 atoms): 172 to 448 s each on 16 vCPUs (AMD EPYC, Intel Xeon).", "melt and quench of the film with PET-MAD, 16 runs (147 atoms): 1,331 to 2,833 s each on 4 vCPUs (AMD EPYC, Intel Xeon).", "relaxation of the sheet on the film with PET-MAD and D3, 16 runs (183 atoms): 484 to 774 s each on 4 vCPUs (AMD EPYC).", "r²SCAN+rVV10 relaxation of the stack in our DFT code, 16 runs (183 atoms): 76 to 252 s each on 16 vCPUs (AMD EPYC, Intel Xeon)."]}